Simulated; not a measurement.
{"formula": "SmOF", "space_group": "R-3m", "property": "point defect", "of": {"defect": "O vacancy"}, "method": {"name": "HSE06 supercell at one k-point, with the atoms held where r²SCAN left them after a search in PBEsol, and corrected for its size", "program": "VASP 6.6.1, with our DFT code for the band gap and the permittivities, and pydefect 0.10.1 for the correction", "known_error": "Seven anion vacancies' levels were 0.5 eV from measured ones on average."}, "notes": ["Charges from +2 to −4 were calculated, in a supercell of 66 atoms whose images lie 10.3 Å apart. There, at one mean-value k-point, away from Γ, VASP relaxed 16 defect structures with PBEsol, and then, with r²SCAN, the best at each charge that the defect held. A relaxation stops, often at its first step in the second functional, once it is predicted to gain under 4 meV more in the first or 8 meV in the second, and that gain is counted. One that runs out of steps may have up to 50 meV left. The size correction (after Kumagai and Oba) uses a static permittivity of 11.7 to 12.7 by axis.", "Each charge's spin was chosen at a k-point that splits degenerate levels, and in PBEsol unless another came close there, so a higher one may be the true one.", "The remaining notes are on the crystal's structure and ground state.", "Sm is calculated as trivalent, with its 4f electrons held in the core, so their moment and levels are left out. Its PAW file is pslibrary's, regenerated with an added f projector that was set by agreement with VASP.", "Sm's empty 4f level may really lie below the conduction band, and narrow the gap.", "The gap in r²SCAN is usually too narrow, unless a real 4f level lies inside it."], "caution": "Some of these results are doubtful; see the notes after them.", "structure": {"cell": {"a": 3.898, "c": 19.401}, "sites": [["Sm", "6c", 0, 0, 0.2419], ["O", "6c", 0, 0, 0.1215], ["F", "6c", 0, 0, 0.3697]], "relaxed_in": "r²SCAN", "starting_structure": "a calculated one from the Materials Project"}, "values": {"host_band_gap_eV": 6.24, "stable_charges": [2, 1, 0, -1, -2], "further_charges_may_be_stable": true, "transition_levels": [{"charges": "+2/+1", "above_valence_band_eV": 4.02, "below_conduction_band_eV": 2.22}, {"charges": "+1/0", "above_valence_band_eV": 4.56, "below_conduction_band_eV": 1.68}, {"charges": "0/-1", "above_valence_band_eV": 5.62, "below_conduction_band_eV": 0.62}, {"charges": "-1/-2", "above_valence_band_eV": 5.77, "below_conduction_band_eV": 0.47}]}, "ground_state": {"method": "r²SCAN", "program": "our DFT code", "energy_above_hull_meV_per_atom": 0, "magnetic_order_without_4f_moments": "none"}, "notes_on_the_results": {"notes": ["VASP then ran HSE06 on seven of the defect's structures and on the perfect cell, with the atoms held. Those are the states that were stable in r²SCAN or might become so, and the hybrid hasn't tested any other charge. The valence-band top is the perfect cell's highest level, moved by r²SCAN's step from its k-point to the true top, and the gap of 6.2 eV is HSE06's by our DFT code. The 4f electrons of Sm are held in the core, so any band edge, level or trapping that they would bring is left out.", "The study in r²SCAN has these doubts. A charge more negative than −2 would be unusual for this defect, and isn't counted. With the Fermi level at the valence-band top, F on O's site and a distant vacancy of F together cost 1.0 eV less, so there this vacancy may turn into such a pair. Whether a charge more negative than −2 is stable isn't known, since that turns on an energy that this method can't give. The hybrid ran only on its structures, so a level beside a charge of −3 isn't settled here either.", "As the Fermi level rises through the gap, the defect's charge seems to go from +2 to +1, then 0, then −1, then −2, then −3. (+2/+1) lies 4.02 eV above the valence-band top and 2.22 eV below the conduction-band bottom. (+1/0) lies 4.56 eV above the valence-band top and 1.68 eV below the conduction-band bottom. (0/−1) lies 5.62 eV above the valence-band top and 0.62 eV below the conduction-band bottom. (−1/−2) lies 5.77 eV above the valence-band top and 0.47 eV below the conduction-band bottom. (−2/−3) isn't settled, and came out 6.15 eV above the valence-band top and 0.09 eV below the conduction-band bottom.", "Counting from the valence-band top, the study from r²SCAN's energies, in the same gap, has (+2/+1) at 3.77 eV; (+1/0) at 4.52 eV; (0/−1) at 5.54 eV; (−1/−2) at 5.71 eV; (−2/−3) at 6.10 eV. Not all of that study's levels are settled.", "At a charge of +2, its 4 nearest Sm (at first 2.33 Å away) move about 0.25 Å outwards, and its 3 nearest F (at first 2.79 Å away) move about 0.4 Å inwards. At a charge of +1, with one unpaired electron and 79% of the atoms' spin on four Sm, its 4 nearest Sm (at first 2.33 Å away) move about 0.1 Å outwards, and its 3 nearest F (at first 2.79 Å away) move about 0.15 Å inwards. At a charge of 0, its 4 nearest Sm (at first 2.33 Å away) move by under 0.05 Å on average, and its 3 nearest F (at first 2.79 Å away) move by under 0.05 Å on average. At a charge of −1, with one unpaired electron and 52% of the atoms' spin on three Sm, its 4 nearest Sm (at first 2.33 Å away) move about 0.05 Å inwards, and its 3 nearest F (at first 2.79 Å away) move by under 0.05 Å on average. At a charge of −2, with two unpaired electrons and 62% of the atoms' spin on four Sm, its 4 nearest Sm (at first 2.33 Å away) move about 0.1 Å inwards, and its 3 nearest F (at first 2.79 Å away) move by under 0.05 Å on average.", "That near the conduction-band bottom, and at so high a charge, (−2/−3) may not lie in the gap at all, given the error of the correction for the cell's size. At a charge of −3 the defect has more electrons than its kind usually holds. The extra electrons may be trapped on the host's atoms beside it, and no run shows whether they would be lower if trapped far away.", "In r²SCAN another spin lay about as low at a charge of −2. The hybrid wasn't run with that spin, so such a charge may be more stable than it seems here.", "The charge −1 is stable by only 0.07 eV, which is within this method's error, so it may not be stable at all. In the study in r²SCAN, the last electron at a charge of −1 and −2 is bound hardly more deeply, if at all, than one that traps itself in the perfect crystal, which gains perhaps 0.60 eV with its self-interaction avoided. So it may belong or pass to the host, and those charges may not be stable. HSE06 often makes so wide a gap too narrow, by a few tenths of an eV or, in the widest, by over 2 eV, so levels may lie further from one edge or both than is given, and one just inside the true gap may be missed."]}, "run_times": {"this_property": ["Our DFT code, r²SCAN single point (6 atoms, 108 k-points): 3 s on 4 vCPUs (Intel Xeon 6975P-C).", "Our DFT code, HSE06 single point with band energies (6 atoms, 64 k-points, bands at 2 k-points): 18 s on 16 vCPUs (Intel Xeon).", "Our DFT code, r²SCAN single point with band energies (6 atoms, 256 k-points, bands at 4 k-points): 9 s on 4 vCPUs (Intel Xeon Platinum 8259CL).", "Our DFT code, r²SCAN DFPT Γ-point phonons, permittivity and Born charges with their ground state (6 atoms, 108 k-points): 70 s on 4 vCPUs (AMD EPYC).", "pydefect, finite-size charge corrections, 27 runs: 2 to 3 s each on 4 vCPUs, summing to 61 s.", "Its runs, timed or not, include those on the perfect crystal, and the semilocal search for the defect's structures."]}}